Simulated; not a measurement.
{"title": "CH₃* → CH₃(g), at a surface Ga atom on GaAs(111)A-2×2", "sort": "desorption of a radical", "process": "epitaxy on GaAs from the vapour, or its doping, pretreatment or contamination", "equation": "CH₃* → CH₃(g)", "surface": "GaAs(111)A-2×2: one Ga vacancy in each 2×2 unit. It is clean but for the reacting site. The site is two bonded surface atoms (Ga and As), of which the first bears CH₃ and the second nothing. The step takes place at the first of those two atoms. In the equation, * marks a group on the surface.", "series": [{"series": "desorption of a radical, as the face changes (reaction: CH₃* → CH₃(g); crystal: GaAs; cover of the other sites: none; other atom's group: nothing)", "what_changes": "the face", "here": "(111)A-2×2, at a surface Ga atom"}, {"series": "desorption of a radical, as the reaction changes (crystal: GaAs; face: (111)A-2×2; cover of the other sites: none; other atom's group: nothing; at a surface Ga atom)", "what_changes": "the reaction", "here": "CH₃* → CH₃(g)"}, {"series": "desorption of a radical, as the crystal changes (reaction: CH₃* → CH₃(g); face: (111)A-2×2; cover of the other sites: none; other atom's group: nothing)", "what_changes": "the crystal", "here": "GaAs, at a surface Ga atom"}], "method": {"slab": "The slab has 8 atomic layers, and was built at the bulk's r²SCAN+rVV10 lattice constants. Its lowest two layers are held, as is the underside's ending of H on three dangling bonds in four. The top's reconstruction and cover were chosen, and weren't tested against others. For this record DFT relaxed all but the 33 held atoms of the slab's 106 (Ga₄₅As₄₈CH₁₂), in a periodic cell of 13.83 by 13.83 Å at 60° (1.66 nm²) that is 27.5 Å high.", "dft": "Plane-wave PAW DFT in our DFT code, with a cutoff of 510 eV (around which the plane waves fade out), a 2×2 mesh of k-points shifted from Γ by 0.5 and 0.5 of a step, Gaussian smearing of 0.02 eV and a dipole correction. Each gas is one molecule in a box, at the same cutoff. Structures were converged on r²SCAN+rVV10's own forces, to 0.03 eV/Å unless a doubt says otherwise, by our optimiser, in which a learned potential only chooses the next point. Each energy is then a single point with a search for lower electronic states, magnetic ones included. The values in HSE06-D3(BJ), rev-vdW-DF2, RPBE and ωB97M-V are such single points on r²SCAN+rVV10's structures, and not those methods' own minima or saddles. RPBE has no dispersion term, so can put a state that dispersion binds, as it does a large adsorbed molecule, far too high.", "search": "Where a state's sites or forms were searched, that was done with the potential PET-MAD (PET-MAD-S 1.6, learned from r²SCAN without spin), with D3(BJ) added. DFT relaxed the lowest few, and its lowest is given, passing over any that were seen to have split or swapped atoms. A lower form may exist.", "warnings": "The optimiser's points go through the program's interface for dynamics, which can warn of a trajectory's energy whenever the search jumps to an unrelated structure. A real change of electronic state at a given structure shows against its single point, and is then listed as a doubt."}, "known_errors": ["Too few measurements were found to check this sort of step. Against the measured barrier to methyl's desorption from GaAs(001), whose face and coverage needn't be ours, r²SCAN+rVV10 was 0.37 eV too low (19% of its size). On the same structures the error was 0.26 eV (13%) in HSE06-D3(BJ), 0.36 eV (18%) in rev-vdW-DF2, 0.74 eV (38%) in RPBE.", "On our structures, mostly of non-metals, VASP's single points repeated 133 of r²SCAN+rVV10's barriers to 0.008 eV on average (1% of their mean size), and 159 reaction energies to 0.012 eV (1%). A finer k-mesh moved such values by under 0.01 eV on average (under 1%), and by 0.17 eV at most.", "Energies are electronic ones, extrapolated to no smearing, with no zero-point, thermal or entropy terms and no spin–orbit coupling. They hold for this slab and coverage, and the slab's size wasn't varied for this case."], "values": [{"quantity": "desorption energy", "definition": "The energy that it takes to break the Ga–C bond and carry the radical to the gas, with the surface relaxed before and after. No path between the two was calculated.", "eV": {"r²SCAN+rVV10": 1.5, "HSE06-D3(BJ)": 1.4, "rev-vdW-DF2": 1.68, "RPBE": 1.38}, "agreement": "The slab's 3 methods with dispersion agree on the sign, and span 0.28 eV, or 19% of r²SCAN+rVV10's value. RPBE, without dispersion, has the same sign as r²SCAN+rVV10."}], "notes": ["In HSE06-D3(BJ) the total moment of the state “the surface before” doesn't fit the number of electrons, since levels are partly filled over the k-points. A state with a gap may lie lower in that method."], "states": {"about": "All of these are r²SCAN+rVV10's, unless a key names another method. An atom's number is its place in the cell, and a bonded neighbour is any atom within about 1.3 times the sum of the covalent radii, which at a saddle can be a mere contact. Atoms' moments are Hirshfeld's. A slab's gap and edges are those of the whole thin slab at its k-points, surface states and underside included, so they aren't the material's own. Those points omit Γ, so they can overstate even the slab's gap, and serve only to compare states. Where a molecule has no bound empty level, its LUMO is a state of its box. The dipole is the whole cell's, and is positive where its positive end is on top.", "each": [{"state": "the surface before", "formula": "Ga₄₅As₄₈CH₁₂", "forms_relaxed_by_dft": 2, "bonded_neighbours_Å": {"Ga4": "C103 1.98, As17 2.48, As13 2.49, As14 2.55", "C103": "H104 1.09, H105 1.09, H106 1.09, Ga4 1.98"}, "bader_charges_e": {"Ga4": 0.9, "C103": -0.38}, "gap_eV": {"r²SCAN+rVV10": 0.0, "HSE06-D3(BJ)": 0.0}, "dipole_e_Å": -0.1, "positions_Å": "Ga4 9.34 3.98 18.15; As13 10.23 1.78 17.39; As14 6.94 3.98 17.30; As17 10.24 6.15 17.38; C103 9.21 3.98 20.12; H104 8.69 4.88 20.47; H105 8.66 3.10 20.47; H106 10.21 3.97 20.56"}, {"state": "the surface after", "formula": "Ga₄₅As₄₈H₉", "forms_relaxed_by_dft": 2, "bonded_neighbours_Å": {"Ga4": "As13 2.40, As17 2.40, As14 2.49"}, "bader_charges_e": {"Ga4": 0.63}, "gap_eV": {"r²SCAN+rVV10": 1.33, "HSE06-D3(BJ)": 1.68}, "band_edges_from_the_vacuum_eV": {"r²SCAN+rVV10": {"highest_filled": -4.57, "lowest_empty": -3.23}, "HSE06-D3(BJ)": {"highest_filled": -4.68, "lowest_empty": -2.99}}, "dipole_e_Å": 0.04, "positions_Å": "Ga4 9.40 3.99 17.44; As13 10.23 1.74 17.41; As14 6.91 4.00 17.30; As17 10.23 6.24 17.41"}, {"state": "CH₃ in the gas", "formula": "CH₃", "bonded_neighbours_Å": {"C1": "H4 1.08, H3 1.08, H2 1.08"}, "bader_charges_e": {"C1": -0.1}, "moments_muB": {"molecule": 1.0, "C1": 0.82}, "homo_lumo_gap_eV": {"r²SCAN+rVV10": 3.84, "HSE06-D3(BJ)": 4.4}}]}, "run_times": ["relaxations with the learned potential PET-MAD and D3(BJ), 2 runs (102 to 106 atoms): 23 to 26 s each on 8 vCPUs (AMD EPYC).", "r²SCAN+rVV10 relaxation in our DFT code, with the learned potential PET-MAD choosing the steps, 2 runs (106 atoms): 1,733 to 1,875 s each on 32 vCPUs (AMD EPYC, Intel Xeon).", "r²SCAN+rVV10 single point in our DFT code, with a search for lower electronic states, 2 runs (106 atoms): 298 to 749 s each on 32 vCPUs (AMD EPYC, Intel Xeon).", "rev-vdW-DF2 single point in our DFT code, with a search for lower electronic states (106 atoms): 139 s on 32 vCPUs (AMD EPYC).", "RPBE single point in our DFT code, with a search for lower electronic states (106 atoms): 473 s on 32 vCPUs (Intel Xeon).", "HSE06-D3(BJ) single point in our DFT code, with a search for lower electronic states (106 atoms): 2,505 s on 60 vCPUs (Intel Xeon).", "r²SCAN+rVV10 relaxation in our DFT code, with the learned potential PET-MAD choosing the steps, 2 runs (102 atoms): 227 to 410 s each on 16 vCPUs (AMD EPYC, Intel Xeon).", "r²SCAN+rVV10 single point in our DFT code, with a search for lower electronic states, 2 runs (102 atoms): 571 to 788 s each on 16 vCPUs (Intel Xeon).", "rev-vdW-DF2 single point in our DFT code, with a search for lower electronic states (102 atoms): 377 s on 16 vCPUs (AMD EPYC 9755).", "RPBE single point in our DFT code, with a search for lower electronic states (102 atoms): 339 s on 16 vCPUs (AMD EPYC 9755).", "HSE06-D3(BJ) single point in our DFT code, with a search for lower electronic states (102 atoms): 1,912 s on 32 vCPUs (AMD EPYC 9755).", "ωB97M-V single point in our DFT code, with a search for lower electronic states (102 atoms): 6,812 s on 32 vCPUs (AMD EPYC 9755).", "r²SCAN+rVV10 relaxation of a molecule in our DFT code, with the learned potential PET-MAD choosing the steps (4 atoms): 38 s on 8 vCPUs (AMD EPYC).", "r²SCAN+rVV10 single point of a molecule in our DFT code, with a search for lower electronic states (4 atoms): 19 s on 8 vCPUs (AMD EPYC).", "rev-vdW-DF2 single point of a molecule in our DFT code, with a search for lower electronic states (4 atoms): 12 s on 8 vCPUs (AMD EPYC).", "RPBE single point of a molecule in our DFT code, with a search for lower electronic states (4 atoms): 8 s on 8 vCPUs (AMD EPYC).", "HSE06-D3(BJ) single point of a molecule in our DFT code, with a search for lower electronic states (4 atoms): 12 s on 8 vCPUs (AMD EPYC).", "ωB97M-V single point of a molecule in our DFT code, with a search for lower electronic states (4 atoms): 27 s on 8 vCPUs (AMD EPYC)."]}